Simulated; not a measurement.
{"formula": "Ta3N5", "space_group": "Cmcm", "property": "vacancy", "of": {"defect": "N vacancy", "site": ["N", "8f", 0, 0.3079, 0.0741], "charge": 0}, "method": {"name": "r²SCAN supercell, relaxed in a fixed cell", "program": "dft", "known_error": "In 25 pure metals the vacancy's energy was 0.3 eV from the measured one on average and up to 1.1 eV off, and five vacancies other than O's in compounds with a gap were 0.2 to 1.1 eV too low; no alloy or metallic compound was checked, and of magnetic compounds only two oxides, whose O vacancies were 0.3 and 0.9 eV too high."}, "notes": ["It is in a supercell of 80 atoms that repeats every 10.3 Å.", "In the compound the chemical potential of N is at most its element's, and wherever it is lower, the vacancy costs less by as much.", "This functional tends to spread electrons that may really be localised, with a distortion and a deep level, and no starting structure was made to localise one.", "Only the neutral defect was calculated, though in a crystal with a gap a charged one may cost less.", "An element's sites are numbered in the order in which the structure lists them.", "The values leave out spin–orbit coupling.", "The remaining notes are on the crystal's structure and ground state.", "The gap in r²SCAN is typically 20 to 30% too narrow, by our tests."], "caution": "Some of these results are doubtful; see the notes after them.", "structure": {"cell": {"a": 3.873, "b": 10.261, "c": 10.296}, "sites": [["Ta", "4c", 0, 0.1968, 0.25], ["Ta", "8f", 0, 0.1333, 0.56], ["N", "4c", 0, 0.763, 0.25], ["N", "8f", 0, 0.047, 0.1188], ["N", "8f", 0, 0.3079, 0.0741]], "relaxed_in": "r²SCAN", "starting_structure": "a measured one from the Crystallography Open Database"}, "values": {"formation_energy_with_its_atom_put_in_its_element_eV": 2.91, "the_same_with_no_atom_moved_eV": 3.42, "element_as": "N₂ molecules", "change_of_net_moment_muB": null}, "ground_state": {"method": "r²SCAN", "program": "dft", "energy_above_hull_meV_per_atom": 0, "magnetic_order": "none"}, "notes_on_the_results": {"notes": ["Of the sites that DFT relaxed, the cheapest is N3.", "Relaxing moves the nearest atoms: 4 Ta by 0.05 Å outwards on average.", "It has no moment in this cell, where both spins share an odd number of electrons equally, though a lone vacancy would have at least one unpaired. The crystal's gap in r²SCAN is 1.60 eV, and the vacancy leaves 2.0 electrons in it, about 0.6 eV above the valence band, and 1.0 electrons in the conduction band or near it. Electrons or holes crowd the band of so small a cell, and an estimate of that, 0.13 eV, has been taken off the energy. Even so, the vacancy's energy can lie 0.5 eV from a lone one's.", "A learned potential (PET-OMat) gave DFT its first guesses, and found no other low minimum by pushing the atoms around this vacancy. Also relaxed: N1, 0.35 eV higher (its largest move is N's 0.09 Å and its highest filled level lies about 1.7 eV above the valence band); N2, 0.47 eV higher (its largest move is N's 0.18 Å and its highest filled level lies about 1.6 eV above the valence band)."]}, "run_times": {"this_property": ["The learned potential PET-OMat, relaxations of a supercell with a vacancy (79 atoms, 3 defect positions): 55 s on 16 vCPUs (AMD EPYC).", "r²SCAN relaxation in a fixed cell, 4 runs (6 k-points): from 93 s (79 atoms, 5 steps) to 1.9 min (79 atoms, 8 steps) on 16 vCPUs (AMD EPYC), summing to 7.1 min.", "r²SCAN single point, 9 runs (79 atoms): from 19 s (6 k-points) to 2.1 min (6 k-points, spin-polarised) on 16 vCPUs (AMD EPYC), summing to 11 min.", "r²SCAN single point, 3 runs: from 5 s (16 atoms, 30 k-points) to 83 s (79 atoms, 6 k-points) on 4 vCPUs (AMD EPYC), summing to 98 s.", "Together these used 5.2 vCPU-hours.", "Its runs, timed or not, include those on the perfect crystal, but not any shared ones behind its element's energy."]}}